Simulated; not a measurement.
{"formula": "CsKLiI3", "space_group": "Cmcm", "property": "refractive index and optical absorption", "method": {"name": "r²SCAN with spin–orbit coupling, by independent particles, with the shift that would give HSE06's gap without the coupling, and without excitons, local fields or phonons", "program": "dft", "known_error": "In our tests it missed 15 measured gaps of compounds of Tl, Pb or Bi by 0.4 eV on average, mostly too low, and eight refractive indices were 4% too high."}, "notes": ["Each transition is smeared by 0.1 eV, which limits how well an onset is placed.", "The onsets rest on HSE06's gap, which is too narrow in such halides, and leave out excitons, which lower a real edge and so take back part of that error. In our tests on five, that gap lay from 1.5 eV under the measured edge of absorption to 0.3 above it.", "The remaining notes are on the crystal's structure and ground state.", "The gap of a halide in r²SCAN+rVV10 is typically 25 to 35% too narrow, by our tests.", "With spin–orbit coupling a gap in r²SCAN+rVV10 is usually too narrow, so it needn't be nearer the real one than the gap without."], "structure": {"cell": {"a": 4.886, "b": 16.067, "c": 12.97}, "sites": [["Cs", "4c", 0, 0.261, 0.25], ["K", "4a", 0, 0, 0], ["Li", "4c", 0, 0.5446, 0.25], ["I", "4c", 0, 0.9471, 0.25], ["I", "8f", 0, 0.3596, 0.5747]], "relaxed_in": "r²SCAN+rVV10", "starting_structure": "a calculated one from the Alexandria database"}, "values": {"refractive_index_at_long_wavelengths": 1.76, "electronic_permittivity": 3.1, "refractive_index_at_589_nm": 1.8, "birefringence_at_long_wavelengths": 0.004, "birefringence_at_589_nm": 0.005, "abbe_number": 26, "onset_of_direct_absorption_at_1_per_μm_eV": 4.76, "onset_above_band_gap_eV": 0.06, "onset_of_direct_absorption_at_10_per_μm_eV": 5.7, "direct_absorption_at_589_nm_per_μm": 0, "efficiency_of_an_ideal_solar_cell_0.5_μm_thick_by_direct_absorption_percent": 0.0}, "ground_state": {"method": "r²SCAN+rVV10", "program": "dft", "energy_above_hull_meV_per_atom": 16, "magnetic_order": "none"}, "notes_on_the_results": {"notes": ["Every transition is moved up by 0.34 eV, which without the coupling would make the least direct gap 4.98 eV, as in HSE06. The coupling narrows r²SCAN's least direct gap by 0.29 eV, to 4.35 eV, which the shift makes 4.70 eV. It narrows r²SCAN's band gap by 0.29 eV, and the same change turns the 4.98 eV in HSE06 into 4.70 eV.", "The polarisations' onsets lie close together: their spread, from where one reaches 1 per μm to where all do, is 0.07 eV.", "Up to 12 eV, the mean ε₂, smoothed by 0.1 eV, has a peak of 5.1 at 7.0 eV.", "Without the coupling, by the same functional and shift, absorption would reach 1 per μm at 5.05 eV, which is 0.07 eV above its band gap of 4.98 eV; the spread between polarisations would be 0.13 eV; the index at 589 nm would be 1.80; the Abbe number would be 27.1; a film's efficiency would be 0.0%."]}, "run_times": {"this_property": ["r²SCAN single point, 2 runs (12 atoms): 15 s (24 k-points) and 29 s (96 k-points) on 4 vCPUs (Intel Xeon).", "r²SCAN single point with band energies (12 atoms, 24 k-points, bands at 48 k-points): 16 s on 16 vCPUs (Intel Xeon).", "r²SCAN single point with band energies (12 atoms, 24 k-points, bands at 4 k-points): 17 s on 4 vCPUs (Intel Xeon).", "HSE06 single point with band energies (12 atoms, 12 k-points, bands at 3 k-points): 35 s on 16 vCPUs (Intel Xeon).", "r²SCAN+SOC single point with band energies (12 atoms, 24 k-points, with a search for the band edges over many further k-points): 30 s on 16 vCPUs (Intel Xeon).", "r²SCAN+SOC single point with independent-particle optics (12 atoms, 48 k-points, 1,296-point k-mesh for the optics, 314 bands): 22 min on 16 vCPUs (Intel Xeon).", "r²SCAN single point with independent-particle optics (12 atoms, 48 k-points, 1,296-point k-mesh for the optics, 157 bands): 2.4 min on 16 vCPUs (Intel Xeon).", "r²SCAN single point with independent-particle optics (12 atoms, 48 k-points, 24-point k-mesh for the optics, 157 bands, k·p interpolation between the k-points): 73 s on 4 vCPUs (Intel Xeon).", "Together these used 7.1 vCPU-hours."]}}